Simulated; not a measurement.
{"formula": "C3F4", "space_group": "Pbcn", "property": "refractive index and optical absorption", "method": {"name": "r²SCAN+rVV10 by independent particles, moved to HSE06's gap, without excitons, local fields, phonons or spin–orbit coupling", "program": "dft", "known_error": "In our tests on three crystals of molecules or rare-gas atoms the refractive index was 6 to 9% too high, partly because their relaxed cells are denser than the measured ones."}, "notes": ["The onsets rest on HSE06's gap, which is too narrow in such crystals, and leave out excitons, which lower a real edge and so take back much of that error, or reverse it. In our two tests, that gap lay 0.3 and 0.4 eV above the measured edge of absorption.", "The remaining notes are on the crystal's structure and ground state.", "A real form can lie above another if it is made at high pressure or temperature. DFT can also misrank two forms, as r²SCAN puts rutile above anatase, and hcp Co above bcc.", "In a crystal of molecules, the gap in r²SCAN+rVV10 was typically 35 to 45% narrower than by G₀W₀ in our tests."], "values": {"refractive_index_at_long_wavelengths": 1.54, "electronic_permittivity": 2.36, "refractive_index_at_589_nm": 1.55, "refractive_index_at_589_nm_by_polarisation": {"along a": 1.56, "along b": 1.53, "along c": 1.56}, "birefringence_at_long_wavelengths": 0.019, "birefringence_at_589_nm": 0.024, "abbe_number": 64, "onset_of_direct_absorption_at_1_per_μm_eV": 7.64, "onset_above_band_gap_eV": 0.99, "onset_of_direct_absorption_at_10_per_μm_eV": 7.93, "direct_absorption_at_589_nm_per_μm": 0, "efficiency_of_an_ideal_solar_cell_0.5_μm_thick_by_direct_absorption_percent": 0.0}, "structure": {"cell": {"a": 7.969, "b": 4.954, "c": 8.04}, "sites": [["C", "4c", 0, 0.0842, 0.25], ["C", "8d", 0.0579, 0.346, 0.1927], ["F", "8d", 0.0953, 0.086, 0.8455], ["F", "8d", 0.1574, 0.4776, 0.0929]], "relaxed_in": "r²SCAN+rVV10", "starting_structure": "a measured one from the Crystallography Open Database"}, "ground_state": {"method": "r²SCAN+rVV10", "program": "dft", "energy_above_hull_meV_per_atom": 649, "magnetic_order": "none"}, "notes_on_the_results": {"notes": ["Every transition is moved up by 1.17 eV, which makes the least direct gap 6.75 eV, as in HSE06. The band gap in HSE06 is 6.65 eV, and without phonons nothing is absorbed between the two.", "The transition across r²SCAN+rVV10's least direct gap, at Γ, is forbidden or nearly so: its Kane energy 2|p|²/m is under 0.01 eV. The first transition at that point whose mean Kane energy is 1 eV or more lies 1.23 eV higher.", "Direct absorption that is under 1 per μm, but can still matter in a thick piece, begins at the least direct gap of 6.75 eV.", "Some polarisation reaches 1 per μm at 7.54 eV, and at 8.08 eV all of them do, a spread of 0.53 eV. By axis, it is first reached at 7.54 eV along a, 8.08 eV along b and 7.60 eV along c.", "Up to 14 eV, the mean ε₂, smoothed by 0.1 eV, has 5 peaks, of which the lowest in energy and the most prominent are 3.7 at 8.1 eV, 2.5 at 11.5 eV, 2.1 at 12.3 eV and 2.7 at 13.2 eV.", "The remaining notes are on the crystal's structure and ground state.", "Its volume ends 10% smaller than in the measured structure from which it began. The calculation leaves out thermal and zero-point expansion.", "Another structure of this formula, a measured one (COD 7150448) in space group P2_1/c, made of separate C₆F₈ molecules, lies 299 meV per atom below the crystal."]}, "run_times": {"this_property": ["HSE06 single point (28 atoms, 16 k-points): 14 s on 16 vCPUs (AMD EPYC).", "r²SCAN+rVV10 single point with independent-particle optics (28 atoms, 54 k-points, 158 bands, k·p interpolation between the k-points): 69 s on 4 vCPUs (AMD EPYC).", "r²SCAN+rVV10 single point with independent-particle optics (28 atoms, 54 k-points, 1 k-point for the optics, 53 empty bands): 29 s on 4 vCPUs (AMD EPYC).", "Together these used 10 vCPU-minutes."]}}